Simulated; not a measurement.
{"formula": "La4Sn2O", "space_group": "I4/mmm", "property": "optical response and colour of a metal", "method": {"name": "r²SCAN", "program": "dft", "known_error": "In our tests on 21 metals, its reflectance near 633 nm missed the measured one by 4 percentage points in the median, but by 19 to 28 in copper, TiN and AuAl₂, and in an earlier test by 38 in VN."}, "notes": ["The spectrum is that of independent particles, without local fields or spin–orbit coupling. The free electrons' damping isn't calculated, but taken as 0.1 eV. The transitions between bands are smeared by 0.1 eV, and their lifetimes, which would smooth peaks and dips, are left out.", "A reflectance is a flat surface's at normal incidence, and the colour is that of its mirror reflection in daylight. They and ε are means over polarisations. The film is free-standing and has that mean ε, and the sunlight is AM1.5G. The sphere is far smaller than the wavelength, and a value for a range is a mean over photon energy.", "These are the figures of the magnetic order that is given, and can change much with that order. The plasma energy and colour can be far off if the moments are false. r²SCAN misplaces the f levels of La, so the transitions from or to them are unreliable.", "The lowest plasmon is taken as the first energy at which ε₁ rises through zero with an ε₂ under 2, or under 5 if that zero is sharp. The strongest peak of energy loss can lie far higher. Over 8 eV ε₁ often grazes zero, so the plasmon can be many eV wide, and another zero could have counted. Its energy hasn't been tested against measurement.", "The remaining notes are on the crystal's structure and ground state.", "r²SCAN can give a metal moments that are too large, or that the real one lacks, and can choose the wrong order."], "values": {"unscreened_plasma_energy_of_free_electrons_eV": 2.18, "least_unscreened_plasma_energy_over_polarisations_eV": 1.94, "polarisation_of_plasmon_and_onset": "across c", "lowest_plasmon_eV": 8.61, "interband_onset_eV": null, "reflectance_percent": {"450 nm": 41, "550 nm": 42, "633 nm": 41, "650 nm": 42}, "permittivity_at_633_nm": {"ε1": 3.6, "ε2": 12}, "interband_ε2": {"0.5 eV": 24, "0.75 eV": 25, "1 eV": 17, "1.25 eV": 19, "1.5 eV": 17, "2 eV": 12, "3 eV": 12, "5 eV": 6.6}, "colour_CIELAB": {"L*": 71, "a*": -1, "b*": 1, "C*": 1}, "sunlight_absorbed_by_an_opaque_piece_percent": 54, "daylight_through_a_10_nm_film_percent": 35, "width_of_hyperbolic_range_eV": 0.0, "absorption_of_a_small_sphere_in_water_um2_per_um3": {"400 to 700 nm": 17, "700 to 1350 nm": 6.6}, "mean_interband_ε2_from_800_to_2500_nm": 20}, "structure": {"cell": {"a": 4.851, "c": 17.877}, "sites": [["La", "4c", 0, 0.5, 0], ["La", "4e", 0, 0, 0.1767], ["Sn", "4e", 0, 0, 0.3624], ["O", "2a", 0, 0, 0]], "relaxed_in": "r²SCAN", "starting_structure": "a calculated one from the Alexandria database"}, "ground_state": {"method": "r²SCAN", "program": "dft", "energy_above_hull_meV_per_atom": 34, "magnetic_order": "ferromagnetic"}, "notes_on_the_results": {"notes": ["The free electrons' plasma energy is 2.18 eV (2.3 across c and 1.9 along c). The plasmon is given for light polarised across c, where the crystal conducts best. That polarisation's ε₁ first rises through zero at 0.47 eV, but with an ε₂ of 32 that is too damped to count as a plasmon. The lowest zero that is sharp, or has little loss, is the plasmon at 8.61 eV.", "Up to 8 eV, the mean ε₂ of the transitions between bands has a local peak of 9.2 at 5.4 eV. For light polarised across c, the ε₂ of the transitions between bands is already over 1 at 0.3 eV, the lowest energy that is looked at, so no onset is given. A clear window, in which it stays under 1 just above the plasmon, is looked for only where the plasmon lies under 5 eV.", "At 633 nm, depending on the polarisation, it reflects 43% across c and 38% along c, a contrast of 5 points.", "The absorption of a small sphere of it in water has no strong, clear peak between 0.5 and 5 eV, but rises to 57 μm² per μm³ by 5 eV. The sphere's plasmon needs ε₁ near −3.5 and a small ε₂.", "From 3.04 eV to 3.52 eV, ε₁ is negative for one polarisation and positive for another, and that is the widest of several such stretches. But to count as hyperbolic it has to be larger in size than ε₂ in both, and no such range is 0.05 eV wide. Within that stretch it comes nearest at 3.37 eV, where ε is 1.1 + 8.2i across c and −1.1 + 8.1i along c."]}, "run_times": {"this_property": ["r²SCAN single point with independent-particle optics (7 atoms, 392 k-points, 106 empty bands, spin-polarised): 36 min on 4 vCPUs (AMD EPYC)."]}}